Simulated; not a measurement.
{"formula": "MgPtCm2O6", "space_group": "P2_1/c", "property": "band gap", "method": {"name": "HSE06, without phonons or spin–orbit coupling, but for the values that name the coupling", "program": "dft", "known_error": "We have no test on such magnets, and in our tests on four magnetic dioxides of actinides HSE06 missed the measured gap by 0.3 eV on average."}, "notes": ["HSE06's band edges were sought on its k-mesh, at points where the ground state's bands lie at or near their edges, and where its own levels pointed to a narrower gap. So a place that symmetry doesn't fix is usually taken from those bands, and is only rough.", "That is with the moments along c, and is only an estimate, since a magnet's band edges may be other states in the two methods.", "Coordinates of k are in the reciprocal axes of the conventional cell.", "The remaining notes are on the crystal's structure and ground state.", "Nearly all the compounds of Cm from which the hull is built are copies of like elements' compounds, so a missing competing phase is likelier than usual.", "r²SCAN can choose the wrong magnetic order, or give one to a crystal that really has none."], "values": {"band_gap_eV": 3.81, "gap_type": "indirect, but nearly direct", "valence_top_at": "near k = (0.49, 0.5, −0.38)", "conduction_bottom_at": "zone-boundary point k = (0.5, 0.5, −0.5)", "least_direct_gap_eV": 3.82, "least_direct_gap_at": "zone-boundary point k = (0.5, 0.5, −0.5)", "band_gap_with_spin_orbit_eV": 3.66}, "structure": {"cell": {"a": 5.44, "b": 5.703, "c": 9.496, "beta": 124.74}, "sites": [["Mg", "2a", 0, 0, 0], ["Pt", "2d", 0.5, 0, 0.5], ["Cm", "4e", 0.2661, 0.0623, 0.7494], ["O", "4e", 0.1509, 0.0319, 0.2521], ["O", "4e", 0.2513, 0.6993, 0.0516], ["O", "4e", 0.3593, 0.2038, 0.0528]], "relaxed_in": "r²SCAN", "starting_structure": "a guess, made by putting other elements into another crystal's structure, with its cell estimated from like compounds, by learned potentials and a fit to DFT's volumes"}, "ground_state": {"method": "r²SCAN", "program": "dft", "energy_above_hull_meV_per_atom": 0, "band_gap_eV": 2.48, "band_gap_with_spin_orbit_eV": 2.33, "magnetic_order": "antiferromagnetic"}, "notes_on_the_results": {"notes": ["At their nearest, the two edges' k-points lie 0.09 Å⁻¹ apart.", "The gap with spin–orbit coupling is HSE06's, less the 0.15 eV that the coupling takes from the gap in r²SCAN on this structure."]}, "run_times": {"this_property": ["HSE06 single point with band energies (20 atoms, 36 k-points, bands at 7 k-points, spin-polarised): 3.6 min on 16 vCPUs (AMD EPYC)."]}}